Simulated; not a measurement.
{"formula": "CrTe", "space_group": "P6_3/mmc", "property": "optical response and colour of a metal", "method": {"name": "r²SCAN", "program": "dft", "known_error": "In our tests on 21 metals, its reflectance near 633 nm missed the measured one by 4 percentage points in the median, but by 19 to 28 in copper, TiN and AuAl₂, and in an earlier test by 38 in VN."}, "notes": ["The spectrum is that of independent particles, without local fields or spin–orbit coupling. The free electrons' damping isn't calculated, but taken as 0.1 eV. The transitions between bands are smeared by 0.1 eV, and their lifetimes, which would smooth peaks and dips, are left out.", "A reflectance is a flat surface's at normal incidence, and the colour is that of its mirror reflection in daylight. They and ε are means over polarisations. The film is free-standing and has that mean ε, and the sunlight is AM1.5G. The sphere is far smaller than the wavelength, and a value for a range is a mean over photon energy. The dip is the lowest clear local minimum from 390 to 750 nm, and its place is only rough.", "These are the figures of the magnetic order that is given, and can change much with that order. The plasma energy and colour can be far off if the moments are false.", "The lowest plasmon is taken as the first energy at which ε₁ rises through zero with an ε₂ under 2, or under 5 if that zero is sharp. The strongest peak of energy loss can lie far higher. Over 8 eV ε₁ often grazes zero, so the plasmon can be many eV wide, and another zero could have counted. Its energy hasn't been tested against measurement.", "The remaining notes are on the crystal's structure and ground state.", "r²SCAN can give a metal moments that are too large, or that the real one lacks, and can choose the wrong order.", "r²SCAN's large moments on Cr made several metals' volumes over 5% too large in our tests.", "r²SCAN puts the magnetic metals Cr, Fe and Co too low in energy beside many of their compounds, so this crystal's energy above the hull may be too high."], "caution": "The crystal's structure or ground state is in some doubt; see the notes after the results.", "values": {"unscreened_plasma_energy_of_free_electrons_eV": 3.1, "least_unscreened_plasma_energy_over_polarisations_eV": 2.62, "polarisation_of_plasmon_and_onset": "along c", "lowest_plasmon_eV": 17.4, "interband_onset_eV": null, "reflectance_percent": {"450 nm": 22, "550 nm": 19, "633 nm": 23, "650 nm": 26}, "permittivity_at_633_nm": {"ε1": 1.1, "ε2": 4.1}, "dip_in_reflectance": {"wavelength_nm": 560, "reflectance_percent": 19}, "interband_ε2": {"0.5 eV": 44, "0.75 eV": 25, "1 eV": 12, "1.25 eV": 8.7, "1.5 eV": 6.0, "2 eV": 3.9, "3 eV": 4.3, "5 eV": 7.2}, "colour_CIELAB": {"L*": 52, "a*": 5, "b*": -3, "C*": 5}, "sunlight_absorbed_by_an_opaque_piece_percent": 57, "daylight_through_a_10_nm_film_percent": 67, "width_of_hyperbolic_range_eV": 0.0, "absorption_of_a_small_sphere_in_water_um2_per_um3": {"400 to 700 nm": 16, "700 to 1350 nm": 17}, "mean_interband_ε2_from_800_to_2500_nm": 16}, "structure": {"cell": {"a": 4.127, "c": 6.439}, "sites": [["Cr", "2a", 0, 0, 0], ["Te", "2c", "1/3", "2/3", 0.25]], "relaxed_in": "r²SCAN", "starting_structure": "a calculated one from the Open Quantum Materials Database"}, "ground_state": {"method": "r²SCAN", "program": "dft", "energy_above_hull_meV_per_atom": 30, "magnetic_order": "ferromagnetic"}, "notes_on_the_results": {"notes": ["The free electrons' plasma energy is 3.10 eV (2.6 across c and 3.9 along c). The plasmon is given for light polarised along c, where the crystal conducts best. That polarisation's ε₁ first rises through zero at 1.91 eV, but with an ε₂ of 2.5 that is too damped to count as a plasmon. With such a loss a zero counts only if its width is under a fifth of its energy, and this one's width is 0.44 eV. The lowest zero that is sharp, or has little loss, is the plasmon at 17.40 eV.", "Up to 8 eV, the mean ε₂ of the transitions between bands has a local peak of 12 at 4.2 eV. For light polarised along c, the ε₂ of the transitions between bands is already over 1 at 0.3 eV, the lowest energy that is looked at, so no onset is given. A clear window, in which it stays under 1 just above the plasmon, is looked for only where the plasmon lies under 5 eV.", "At 633 nm, depending on the polarisation, it reflects 26% across c and 18% along c, a contrast of 8 points.", "Between 0.5 and 5 eV, a small sphere of it in water absorbs with its most prominent peak at 1.67 eV, where its cross-section for each volume is 35 μm² per μm³ and ε is −3.2 + 2.7i for the polarisation that absorbs most. By 5 eV that cross-section has risen further, to 50. The sphere's plasmon needs ε₁ near −3.5 and a small ε₂.", "From 4.48 eV to 4.77 eV, ε₁ is negative for one polarisation and positive for another, and that is the widest of several such stretches. But to count as hyperbolic it has to be larger in size than ε₂ in both, and no such range is 0.05 eV wide. Within that stretch it comes nearest at 4.64 eV, where ε is 1.6 + 9.0i across c and −0.62 + 8.7i along c.", "The remaining notes are on the crystal's structure and ground state.", "The Cr ions lie on a symmetry axis and, by a rough count from the net moment, may have their d level partly filled, and no run started from a Jahn–Teller distortion that alternates from ion to ion. So r²SCAN could have missed a gap that needs such a distortion, or an order of the orbitals or charges."]}, "run_times": {"this_property": ["r²SCAN single point with independent-particle optics (4 atoms, 2,816 k-points, 74 bands, k·p interpolation between the k-points, spin-polarised): 2.1 min on 4 vCPUs (AMD EPYC)."]}}